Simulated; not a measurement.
{"series": "C in place of Si at the grain boundaries of NiSi2 (fluorite)", "what_changes": "the boundary", "about": "These values are gathered from the members' own records, and the series may have further members that aren't given here. A pair of members is compared in the methods that have both. The methods disagree on it if two put it in opposite orders, each by more than any stated margin, and it's otherwise too close to tell if one is within that margin. Signs are counted likewise. A percentage is null where the mean size is within the margin. Agreement between methods doesn't show that they're right.", "quantities": [{"quantity": "segregation energy, in eV: the guest's lowest form at the boundary less its lowest in the bulk, so negative where it's bound", "methods_and_checks": ["r²SCAN relaxations, from a learned potential's search, with the other methods as single points on those structures, scaled to their own lattices. They're at 0 K, with one guest in a small periodic cell. A guest is kept to its named sort of site, in the bulk too, though it may prefer another. In our tests on 6 cases in conducting compounds, twice the area moved the lowest segregation energy by 0.03 eV on average (3% of the mean size, and at most 0.05 eV), and the change in the work of separation by 0.02 eV on average (2% of the mean size, and at most 0.03 eV). Harder searches on other potentials found a form over 0.05 eV lower, in the bulk or at the boundary, in 1 of 20 random cases, and on the faces in 1 of 20. The wider cells were of NiAl, RuAl and TiN, the searches were in those, ZrN and TaN, and neither had a silicide or an antisite. Too few measurements could be compared to pass or fail our segregation energies in conducting compounds. Against the only one, a loosely measured free energy in NiAl, r²SCAN bound the guest too strongly, by 438% of the measured size."], "members": [{"member": "Σ3 (111)[1-10] symmetric tilt boundary", "r²SCAN": -0.05, "PBEsol": -0.35, "RPBE": -0.18}, {"member": "Σ11 (113)[1-10] symmetric tilt boundary", "r²SCAN": -1.91, "PBEsol": -1.98, "RPBE": -1.82}, {"member": "Σ5 (310)[001] symmetric tilt boundary", "r²SCAN": -2.12, "PBEsol": -2.24, "RPBE": -1.89}, {"member": "Σ5 (210)[001] symmetric tilt boundary", "r²SCAN": -2.31, "PBEsol": -2.18, "RPBE": -2.03}], "agreement": {"margin": 0.05, "all methods": {"on_each_member's_sign": {"agree": 3, "disagree": 0, "too_close_to_tell": 1}, "on_each_pair's_order": {"agree": 5, "disagree": 1}}, "PBEsol against r²SCAN": {"on_each_member's_sign": {"agree": 3, "disagree": 0, "too_close_to_tell": 1}, "on_each_pair's_order": {"agree": 5, "disagree": 1}, "mean_difference": -0.09, "mean_absolute_difference_as_percent_of_the_mean_size": 9.7, "mean_absolute_difference_in_changes_between_members_as_percent_of_their_mean_size": 19.2}, "RPBE against r²SCAN": {"on_each_member's_sign": {"agree": 3, "disagree": 0, "too_close_to_tell": 1}, "on_each_pair's_order": {"agree": 6, "disagree": 0}, "mean_difference": 0.118, "mean_absolute_difference_as_percent_of_the_mean_size": 11.4, "mean_absolute_difference_in_changes_between_members_as_percent_of_their_mean_size": 19.6}}}, {"quantity": "change in the ideal work of separation, in eV for each guest, when the boundary is parted into two free faces, with the guest in its lowest form on or just under either face", "methods_and_checks": ["r²SCAN relaxations, from a learned potential's search, with the other methods as single points on those structures, scaled to their own lattices. They're at 0 K, with one guest in a small periodic cell. A guest is kept to its named sort of site, in the bulk too, though it may prefer another. In our tests on 6 cases in conducting compounds, twice the area moved the lowest segregation energy by 0.03 eV on average (3% of the mean size, and at most 0.05 eV), and the change in the work of separation by 0.02 eV on average (2% of the mean size, and at most 0.03 eV). Harder searches on other potentials found a form over 0.05 eV lower, in the bulk or at the boundary, in 1 of 20 random cases, and on the faces in 1 of 20. The wider cells were of NiAl, RuAl and TiN, the searches were in those, ZrN and TaN, and neither had a silicide or an antisite. Too few measurements could be compared to pass or fail our changes to cohesion in conducting compounds. r²SCAN had the right sign for 0 of 2 guests that mechanical tests find to strengthen NiAl's boundaries, or for 2 of 2 with the guest left where the cut finds it. No other compound was checked."], "members": [{"member": "Σ3 (111)[1-10] symmetric tilt boundary", "r²SCAN": -0.71, "PBEsol": -0.49, "RPBE": -0.7}, {"member": "Σ11 (113)[1-10] symmetric tilt boundary", "r²SCAN": 0.77, "PBEsol": 0.68, "RPBE": 0.61}, {"member": "Σ5 (310)[001] symmetric tilt boundary", "note": "Relaxed again without the guest, the host of the lowest form on the faces ends in another form, 0.18 eV below the clean parted cell in r²SCAN. The guest's energies there count from that host. If it takes that form only once the guest has gone, they're too high by as much. A form on the faces that relaxed about 0.5 eV lower isn't counted, since in it the guest and another defect lie apart. So its faces are metastable, and the value of a guest that disturbs them is unsure by up to about 0.9 eV. ", "r²SCAN": -0.18, "PBEsol": -0.26, "RPBE": -0.33}, {"member": "Σ5 (210)[001] symmetric tilt boundary", "r²SCAN": 0.18, "PBEsol": -0.03, "RPBE": -0.14}], "agreement": {"margin": 0.05, "all methods": {"on_each_member's_sign": {"agree": 3, "disagree": 1}, "on_each_pair's_order": {"agree": 6, "disagree": 0}}, "PBEsol against r²SCAN": {"on_each_member's_sign": {"agree": 3, "disagree": 0, "too_close_to_tell": 1}, "on_each_pair's_order": {"agree": 6, "disagree": 0}, "mean_difference": -0.04, "mean_absolute_difference_as_percent_of_the_mean_size": 32.6, "mean_absolute_difference_in_changes_between_members_as_percent_of_their_mean_size": 27.1}, "RPBE against r²SCAN": {"on_each_member's_sign": {"agree": 3, "disagree": 1}, "on_each_pair's_order": {"agree": 6, "disagree": 0}, "mean_difference": -0.155, "mean_absolute_difference_as_percent_of_the_mean_size": 34.8, "mean_absolute_difference_in_changes_between_members_as_percent_of_their_mean_size": 20.8}}}]}